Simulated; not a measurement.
{"formula": "Ti5FeIr6", "space_group": "Immm", "property": "Mössbauer parameters", "of": {"nucleus": "193Ir"}, "method": {"name": "r²SCAN", "program": "dft", "known_error": "These runs use the DFT code's usual PAW data, as the ground state did."}, "notes": ["The hyperfine field rests on the calculated magnetic order, leaves out its orbital and dipolar parts, which can be as large, and isn't given as a value. It has hardly been tested at this nucleus, and may be several times off.", "Spin–orbit coupling is left out, which can move the gradients at and beside Ir. In our tests it moved some heavy elements' by next to nothing, and Bi's in Bi₂Se₃ by over half.", "The gradients are those of the magnetic state, whose order, uneven filling of the orbitals or slight distortion can give a site a gradient or an asymmetry that the structure's symmetry forbids.", "The remaining notes are on the crystal's structure and ground state.", "r²SCAN can give a metal moments that are too large, or that the real one lacks, and can choose the wrong order."], "caution": "The crystal's structure or ground state is in some doubt; see the notes after the results.", "values": {"sites": {"Ir1": {"isomer_shift_mm_per_s": 1.2, "quadrupole_splitting_mm_per_s": 0.29, "Vzz_1e21_V_per_m2": 1.74, "asymmetry": 0.77, "Vzz_axis": "along b", "contact_hyperfine_field_T": null}, "Ir2": {"isomer_shift_mm_per_s": 1.17, "quadrupole_splitting_mm_per_s": 1.86, "Vzz_1e21_V_per_m2": 12.0, "asymmetry": 0.14, "Vzz_axis": "at 30° to its shortest bond (to Ti)", "contact_hyperfine_field_T": null}}, "mean_isomer_shift_mm_per_s": 1.18}, "structure": {"cell": {"a": 4.137, "b": 6.918, "c": 12.262}, "sites": [["Ti", "2a", 0, 0, 0], ["Ti", "4i", 0, 0, 0.3576], ["Ti", "4j", 0.5, 0, 0.1816], ["Fe", "2d", 0.5, 0, 0.5], ["Ir", "4h", 0, 0.2783, 0.5], ["Ir", "8l", 0, 0.2345, 0.1676]], "relaxed_in": "r²SCAN", "starting_structure": "a guess, made by putting other elements into another crystal's structure, and relaxing or resizing it with learned potentials"}, "ground_state": {"method": "r²SCAN", "program": "dft", "energy_above_hull_meV_per_atom": 0, "magnetic_order": "ferromagnetic", "kind_of_order_is_decided_in_this_method": false}, "notes_on_the_results": {"notes": ["The parameters are for atoms at rest. Velocities are for the γ ray of 73 keV. The splitting has the sign of eQVzz, for the ground level's tabulated quadrupole moment Q of +751 mb (Stone, IAEA, INDC(NDS)-0833, 2021). A site's number counts its element's sites in the structure's order.", "At Ir1 the calculation gives a contact hyperfine field of +2.5 T, counted as positive along the crystal's net spin moment.", "At Ir2 the calculation gives a contact hyperfine field of −3.1 T, counted as positive along the crystal's net spin moment.", "By Löwdin's projections in the DFT code, Ir1's d orbitals hold 8.01 electrons, and dxy + dx²−y² − (dxz + dyz)/2 − dz² is −0.06, with z along the axis of Vzz; Ir2's d orbitals hold 8.01 electrons, and dxy + dx²−y² − (dxz + dyz)/2 − dz² is −0.05, with z along the axis of Vzz. These counts move charge from anions to cations, so they compare only between sites with like neighbours, and to about 0.03 electron. A positive imbalance makes Vzz more positive, but uneven p orbitals, which aren't counted, often outweigh it.", "The isomer shift is against Ir metal, from the density at the nucleus by a straight line that is fitted to the measured shifts of 7 sites. So few sites make the known error itself unsure, and five of them are complex ions, which we calculated in salts of our own choice.", "The remaining notes are on the crystal's structure and ground state.", "The magnetic order is undecided, since the lowest states are too close to rank with confidence."]}, "run_times": {"this_property": ["r²SCAN single point with electric field gradients (12 atoms, 1,080 k-points, spin-polarised): 2.3 min on 16 vCPUs (Intel Xeon).", "r²SCAN single point with electric field gradients on a coarser k-mesh as a check (12 atoms, 480 k-points, spin-polarised): 85 s on 4 vCPUs (Intel Xeon).", "r²SCAN single point (12 atoms, 480 k-points, spin-polarised): 41 s on 16 vCPUs (AMD EPYC).", "Together these used 54 vCPU-minutes."]}}